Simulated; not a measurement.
{"formula": "Y2TeSe2", "space_group": "Immm", "property": "point defect", "of": {"defect": "Se vacancy"}, "method": {"name": "HSE06 supercell at one k-point, with the atoms held where r²SCAN+rVV10 left them after a search in PBEsol, and corrected for its size", "program": "VASP 6.6.1, with our DFT code for the band gap and the permittivities, and pydefect 0.10.1 for the correction", "known_error": "Seven anion vacancies' levels were 0.5 eV from measured ones on average."}, "notes": ["Charges from +2 to 0 were calculated, in a supercell of 50 atoms whose images lie 12.0 Å apart. There, at one mean-value k-point, away from Γ, VASP relaxed six defect structures with PBEsol, and then, with r²SCAN+rVV10, the best at each charge that the defect held. A relaxation stops, often at its first step in the second functional, once it is predicted to gain under 4 meV more in the first or 8 meV in the second, and that gain is counted. One that runs out of steps may have up to 50 meV left. The size correction (after Kumagai and Oba) uses a static permittivity of 11.9 to 16.4 by axis.", "The remaining notes are on the crystal's structure and ground state.", "The gap in r²SCAN+rVV10 is typically 20 to 30% too narrow, by our tests.", "With spin–orbit coupling a gap in r²SCAN+rVV10 is usually too narrow, so it needn't be nearer the real one than the gap without."], "caution": "Some of these results are doubtful; see the notes after them.", "values": {"host_band_gap_eV": 2.14, "stable_charges": [2, 1, 0], "further_charges_may_be_stable": true, "transition_levels": [{"charges": "+2/+1", "above_valence_band_eV": 1.41, "below_conduction_band_eV": 0.73}, {"charges": "+1/0", "above_valence_band_eV": 1.88, "below_conduction_band_eV": 0.25}]}, "structure": {"cell": {"a": 4.225, "b": 5.631, "c": 13.301}, "sites": [["Y", "4i", 0, 0, 0.1658], ["Te", "2b", 0, 0.5, 0.5], ["Se", "4j", 0.5, 0, 0.3096]], "relaxed_in": "r²SCAN+rVV10", "starting_structure": "a calculated one, made by putting other elements into a structure from the Materials Project or the Crystallography Open Database and relaxing it with the learned potential PET-OMat"}, "ground_state": {"method": "r²SCAN+rVV10", "program": "our DFT code", "energy_above_hull_meV_per_atom": 14, "magnetic_order": "none"}, "notes_on_the_results": {"notes": ["VASP then ran HSE06 on three of the defect's structures and on the perfect cell, with the atoms held. Those are the states that were stable in r²SCAN or might become so, and the hybrid hasn't tested any other charge. The valence-band top is the perfect cell's highest level, moved by r²SCAN's step from its k-point to the true top, and the gap of 2.1 eV is HSE06's by our DFT code. These values leave out spin–orbit coupling, which narrows the ground state's gap by 0.15 eV.", "As the Fermi level rises through the gap, the defect's charge goes from +2 to +1, then 0. (+2/+1) lies 1.41 eV above the valence-band top and 0.73 eV below the conduction-band bottom. (+1/0) lies 1.88 eV above the valence-band top and 0.25 eV below the conduction-band bottom. No negative state was found to be stable in the gap.", "Counting from the valence-band top, the study from r²SCAN+rVV10's energies, in the same gap, has (+2/+1) at 1.25 eV; (+1/0) at 1.82 eV.", "At a charge of +2, its 4 nearest Y (at first 2.84 Å away) move about 0.3 Å outwards. At a charge of +1, with one unpaired electron and 82% of the atoms' spin on four Y, its 4 nearest Y (at first 2.84 Å away) move about 0.1 Å outwards. At a charge of 0, its 4 nearest Y (at first 2.84 Å away) move about 0.05 Å inwards.", "No run was made at a negative charge, since the search stops where PBEsol shows no level of the defect's own for more electrons, so such a state isn't ruled out."]}, "run_times": {"this_property": ["Our DFT code, r²SCAN single point, 2 runs (5 atoms): 6 s (64 k-points) and 6 s (240 k-points) on 4 vCPUs.", "Our DFT code, r²SCAN single point with band energies, 2 runs (5 atoms, 64 k-points): 5 s (bands at 9 k-points) and 10 s (bands at 78 k-points) on 4 vCPUs.", "Our DFT code, HSE06 single point with band energies (5 atoms, 72 k-points, bands at 5 k-points): 83 s on 16 vCPUs (Intel Xeon).", "Our DFT code, r²SCAN single point with band energies (5 atoms, 135 k-points, bands at 4 k-points): 10 s on 4 vCPUs (Intel Xeon).", "Our DFT code, r²SCAN DFPT Γ-point phonons, permittivity and Born charges with their ground state (5 atoms, 96 k-points, further k-points of its own for the field's response): 27 s on 16 vCPUs (Intel Xeon).", "pydefect, finite-size charge corrections, 8 runs: 2 to 3 s each on 4 vCPUs, summing to 18 s.", "Its runs, timed or not, include those on the perfect crystal, and the semilocal search for the defect's structures."]}}